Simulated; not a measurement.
{"formula": "YNiC2", "space_group": "Amm2", "property": "phonon-limited electrical resistivity", "method": {"name": "Harmonic phonons and their coupling to the electrons by linear response in r²SCAN, without spin–orbit coupling, and then the Boltzmann equation, whose result our own script scales to the converged plasma energy", "program": "dft", "known_error": "In our tests it gave 0.35 to 1.6 times the measured resistivities of 37 compounds, and typically 0.85 times."}, "notes": ["The mesh of phonons stands for a supercell 11 Å wide. The electrons' smearing of 0.4 eV, with which the phonons were calculated, can hide a weak charge-density wave. For the sums over the Fermi surface, the phonons and their coupling were interpolated onto a much denser mesh.", "The resistivity that is given without an axis is the inverse of the conductivity's mean over directions, the mean free path is a mean too, and the plasma energy a root mean square.", "In our tests on 20 superconductors, λ in r²SCAN was typically 1.5 times the value inferred from experiment."], "caution": "Some of these results are doubtful; see the notes after them.", "structure": {"cell": {"a": 3.613, "b": 4.484, "c": 5.979}, "sites": [["Y", "2a", 0, 0, 0], ["Ni", "2b", 0.5, 0, 0.3902], ["C", "4e", 0.5, 0.1524, 0.7001]], "relaxed_in": "r²SCAN", "starting_structure": "a calculated one from the Materials Project"}, "values": {"resistivity_300K_microohm_cm": 63, "resistivity_by_axis_300K_microohm_cm": {"a": 34, "b": 86, "c": 140}, "resistivity_rise_300K_percent_per_K": 0.4, "resistivity_77K_microohm_cm": 8.2, "resistivity_of_8nm_wire_along_best_of_three_axes_300K_microohm_cm": 45, "current_weighted_mean_free_path_300K_nm": 4.6, "drude_lifetime_300K_fs": 7.6, "electronic_thermal_conductivity_by_wiedemann_franz_300K_W_per_m_K": 12, "plasma_energy_eV": 3.2, "plasma_energy_by_axis_eV": {"a": 4.6, "b": 2.5, "c": 1.9}, "root_mean_square_fermi_speed_1e6_m_per_s": 0.42, "states_of_both_spins_at_fermi_level_per_eV_per_atom": 0.26, "electron_phonon_coupling_lambda": 0.52, "transport_electron_phonon_coupling": 0.65, "phonon_energy_below_which_half_of_the_transport_coupling_lies_meV": 21, "phonon_energy_below_which_half_of_the_resistivity_at_77K_lies_meV": 10}, "ground_state": {"method": "r²SCAN", "program": "dft", "energy_above_hull_meV_per_atom": 0, "magnetic_order": "none"}, "notes_on_the_results": {"notes": ["In μΩ cm, the resistivity is 1207 times the transport coupling, λ_tr, over the square of the plasma energy in eV, times 0.87 for how fully 300 K excites the phonons, and times 0.94 for the rest: the current favours the states that scatter least, and the bands change within kT of the Fermi level. The rise with temperature and the value at 77 K are by Ziman's formula, which at 77 K lay 10 to 80% above the full Boltzmann equation in our tests.", "The wire is a square one along a, the best of three directions at right angles, whose walls scatter every electron diffusely. Wires in other directions may differ: in our two tests on cubic metals, they gave up to 7% more in NiAl, and about twice as much in ReO₃.", "The mean free path isn't scaled to the converged plasma energy, and its convergence with the mesh for the Fermi surface wasn't checked. With an eighth of the points on the mesh for the Fermi surface, the resistivity comes out 3% lower, and changes by up to 3% along single directions, and the wire's differs by 2%. The full mesh's density of states is within 3% of the converged one. The phonons' own mesh wasn't refined. At q = (0, 0, 1), q = (0, 0.5, 0.5), q = (0.5, 0, 1) and q = (0.5, 0.5, 0.5) in the reciprocal axes of the cell that is given, where a distortion would double the primitive cell, the phonons are merely interpolated, so an instability there could be missed."]}, "run_times": {"this_property": ["r²SCAN single point (4 atoms, 180 k-points): 3 s on 4 vCPUs (AMD EPYC 9R45).", "r²SCAN relaxation, 2 runs (4 atoms): 18 s (800 k-points, 4 steps) and 37 s (4,050 k-points, 2 steps) on 4 vCPUs (Intel Xeon).", "r²SCAN DFPT electron–phonon coupling with its ground state, Boltzmann resistivity and Eliashberg equations (4 atoms, 972 k-points, 36-point q-mesh, 18,432-point fine k- and q-mesh): 11 min on 60 vCPUs (Intel Xeon).", "Together these used 11 vCPU-hours."]}}